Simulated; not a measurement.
{"formula": "Cs2AgCrBr6", "space_group": "Fm-3m", "property": "relaxed structure and formation energy", "method": {"name": "r²SCAN+U+rVV10 (U = 1 eV on Cr)", "program": "dft", "known_error": "On oxides and halides with a U in our tests, it missed measured formation enthalpies by 0.03 eV per atom and volumes by 2% on average. Its competing phases and elements may have used any of our builds. Put on one zero, their energies agreed within 0.13 meV per atom in nine of ten, but about one magnetic run in fifty ended in another state."}, "notes": ["A learned potential took the relaxation's first steps, and DFT finished it. No distortion of lower symmetry was looked for, except any that an order of spins or orbitals brings, so the crystal may be unstable against one.", "The hull is built from a list of measured and predicted phases of these elements, in the same method. Most of those were relaxed by a learned potential and then loosely by DFT, which in a few left the potential's cell as it was.", "The energies of the metals with a U, and of O₂, F₂ and Cl₂, each have a shift that is fitted to measured formation enthalpies.", "The formation energy is relative to bcc Cs, fcc Ag, Cr's fitted energy and solid Br₂.", "Our list of phases has no other structure of this formula, so none was compared.", "Its gap is called direct or indirect in the zone of the magnetic cell, which is twice as large as the crystal's primitive cell and folds its bands.", "In our tests on five chlorides and bromides, the gap in r²SCAN with a U was up to 1.5 eV too narrow.", "r²SCAN+U+rVV10 can choose the wrong magnetic order, or give one to a crystal that really has none."], "structure": {"cell": {"a": 10.682}, "sites": [["Cs", "8c", 0.25, 0.25, 0.25], ["Ag", "4a", 0, 0, 0], ["Cr", "4b", 0.5, 0.5, 0.5], ["Br", "24e", 0.2625, 0, 0]], "relaxed_in": "r²SCAN+U+rVV10 (U = 1 eV on Cr)", "before_relaxation": {"source": "a calculated one from the Alexandria database", "space_group": "Fm-3m", "cell": {"a": 10.889}, "sites": [["Cs", "8c", 0.25, 0.25, 0.25], ["Ag", "4a", 0, 0, 0], ["Cr", "4b", 0.5, 0.5, 0.5], ["Br", "24e", 0.265, 0, 0]]}}, "values": {"formation_energy_eV_per_atom": -1.354, "energy_above_hull_meV_per_atom": 3, "band_gap_eV": 1.35, "gap_is_direct": false, "least_direct_gap_eV": 1.56, "density_g_per_cm3": 4.93, "volume_Å3_per_atom": 30.47, "magnetic_order": "antiferromagnetic", "kind_of_order_is_decided_in_this_method": true, "net_moment_μB_per_formula_unit": 0.0, "dimensions_of_bonding": 3, "is_polar": false, "nearest_neighbours_Å": {"Cr–Br": 2.54, "Ag–Br": 2.8, "Cs–Br": 3.78}, "neighbours": {"Cs": "12 Br at 3.78 Å [CsBr₁₂ cuboctahedron]", "Ag": "6 Br at 2.80 Å [AgBr₆ octahedron]", "Cr": "6 Br at 2.54 Å [CrBr₆ octahedron]", "Br": "1 Cr at 2.54 Å, 1 Ag at 2.80 Å (Cr–Br–Ag 180°) and 4 Cs at 3.78 Å"}, "lowest_mixture_of_other_formulas": [{"formula": "Cs3Cr2Br9", "space_group": "P6_3/mmc", "share_of_atoms": 0.7, "formation_energy_eV_per_atom": -1.518, "structure_is_from": "the Materials Project"}, {"formula": "CsAgBr2", "space_group": "Cmcm", "share_of_atoms": 0.2, "formation_energy_eV_per_atom": -1.254, "structure_is_from": "the Materials Project"}, {"formula": "AgBr", "space_group": "Fm-3m", "share_of_atoms": 0.1, "formation_energy_eV_per_atom": -0.436, "structure_is_from": "the Materials Project"}], "energy_above_that_mixture_meV_per_atom": 3}, "notes_on_the_results": {"notes": ["Through its 6 Br, Ag shares corners with 6 Cr. Through its 6 Br, Cr shares corners with 6 Ag. That count leaves out Cs.", "Occupations of the d shells' natural orbitals, out of 1 for each spin, with U = 1 eV on Cr: Cr, majority 0.99 × 3, 0.44 × 2 and minority 0.24, 0.23, 0.07 × 3."]}, "run_times": {"relaxation_and_ground_state": ["The learned potential PET-OMat, first guess at the structure, which DFT may not use (10 atoms): 5 s on 4 vCPUs (Intel Xeon).", "r²SCAN+U+rVV10 single point, 5 runs (10 atoms, spin-polarised): from 8 s (3×3×3 k-mesh) to 17 s (128 k-points) on 4 vCPUs, summing to 54 s.", "r²SCAN+U+rVV10 single point, 3 runs (20 atoms, spin-polarised): from 6 s to 19 s (both of those: 32 k-points, light settings) on 16 vCPUs, summing to 35 s.", "r²SCAN+U+rVV10 relaxation (10 atoms, 3×3×3 k-mesh, spin-polarised, 5 steps): 16 s on 4 vCPUs (Intel Xeon).", "r²SCAN+U+rVV10 single point (10 atoms, 3×3×3 k-mesh, light settings): 9 s on 4 vCPUs (Intel Xeon).", "r²SCAN+U+rVV10 single point with band energies, 2 runs (20 atoms, 64 k-points, spin-polarised): 28 s (bands at 14 k-points) and 45 s (bands at 29 k-points) on 16 vCPUs (Intel Xeon).", "Together these used 34 vCPU-minutes."]}}